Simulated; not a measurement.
{"formula": "Sr2Cu2In3", "space_group": "C2/m", "property": "Bader charges", "method": {"name": "r²SCAN, with Bader's analysis of the density", "program": "our DFT code", "known_error": "In our tests on over 100 crystals, our DFT code's and VASP's mean charges of an element differed by 0.01 e in the median, and by about 0.3 e at most, in perchlorates, where our DFT code's match a calculation with all the electrons."}, "notes": ["Sites are numbered by element in the order of the structure's list, and are given only where an element's atoms differ by 0.05 e or more.", "A Bader charge is not an oxidation state: in a salt it's usually smaller, and in an alloy it also counts how the atoms share the space.", "Our own script averages the atoms' charges, and gives any maximum of the density on a bond between two like atoms of a non-metal or metalloid to those atoms.", "Electrons between the atoms, as in an electride, count as an atom's unless the density has a maximum there."], "values": {"mean_charges_e": {"Sr": 1.3, "Cu": -0.62, "In": -0.45}, "charges_of_unlike_sites_e": {"In1": -0.51, "In2": -0.43}, "mean_basin_volumes_Å3": {"Sr": 21.3, "Cu": 21.3, "In": 29.5}}, "structure": {"cell": {"a": 11.529, "b": 4.441, "c": 7.919, "beta": 120.95}, "sites": [["Sr", "4i", 0.3646, 0, 0.2273], ["Cu", "4i", 0.3704, 0, 0.8034], ["In", "2a", 0, 0, 0], ["In", "4i", 0.1442, 0, 0.4449]], "relaxed_in": "r²SCAN", "starting_structure": "a calculated one from the Alexandria database"}, "ground_state": {"method": "r²SCAN", "program": "our DFT code", "energy_above_hull_meV_per_atom": 115, "magnetic_order": "none"}, "run_times": {"this_property": ["Our DFT code, r²SCAN single point with Bader charges (7 atoms, 525 k-points): 16 s on 16 vCPUs (AMD EPYC)."]}}